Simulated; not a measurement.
{"formula": "GeSb", "space_group": "C2/m", "property": "one free layer's structure and bands, and the energy to peel it off the crystal", "method": {"name": "r²SCAN+rVV10, with HSE06 for the gap that is marked so", "program": "dft", "known_error": "In our tests its exfoliation energies lay within the wide scatter of measurements for three crystals and 35% under the one measurement for a fourth, the gaps of 11 monolayers were on average a fifth narrower than tunnelling spectra give on a substrate (which itself narrows them), and the ionisation energies of three dichalcogenides were within 0.15 eV of the usual values on a substrate, so that with the narrow gaps their affinities came out 0.4 to 0.6 eV too large, while wide-gap BN's ionisation energy was 1.5 eV too small. Those tests were all without HSE06."}, "notes": ["Energies are for each Å² that the layer has in the crystal.", "Here k is in the reciprocal vectors of the layer's cell.", "The layer's other figures leave out spin–orbit coupling.", "The layer was relaxed with about 14 Å of vacuum between its images, keeping its symmetry, and wasn't tested for distortions or unstable vibrations. Its cell is converged to about 0.3% by its stress, with any steps made between relaxations in fixed cells.", "The space group and the ground state are the bulk crystal's, as are the sizes of the errors in the later notes, though their warnings about the method hold for the layer too."], "caution": "Some of these results are doubtful; see the notes after them.", "structure": {"free_layer": {"layer_group_in_its_standard_setting": "c2/m11", "cell": {"a": 4.052, "b": 11.8, "gamma": 99.89}, "columns": ["element", "x", "y", "height_Å"], "atoms": [["Ge", 0.6791, 0.3582, -1.323], ["Ge", 0.3225, 0.645, -1.126], ["Ge", 0.0505, 0.101, -0.316], ["Ge", 0.9495, 0.899, 0.316], ["Ge", 0.6775, 0.355, 1.126], ["Ge", 0.3209, 0.6418, 1.323], ["Sb", 0.2279, 0.4557, -2.591], ["Sb", 0.5693, 0.1387, -1.971], ["Sb", 0.8878, 0.7755, -1.921], ["Sb", 0.1123, 0.2245, 1.921], ["Sb", 0.4307, 0.8613, 1.971], ["Sb", 0.7721, 0.5443, 2.591]], "relaxed_in": "r²SCAN+rVV10"}, "bulk_crystal": {"cell": {"a": 16.386, "b": 4.131, "c": 10.156, "beta": 100.24}, "sites": [["Ge", "4i", 0.0643, 0, 0.0836], ["Ge", "4i", 0.2602, 0, 0.7117], ["Ge", "4i", 0.3724, 0, 0.5821], ["Sb", "4i", 0.0288, 0, 0.332], ["Sb", "4i", 0.3408, 0, 0.9622], ["Sb", "4i", 0.3441, 0, 0.316]], "relaxed_in": "r²SCAN+rVV10", "starting_structure": "a calculated one from the Alexandria database"}}, "values": {"exfoliation_energy_meV_per_Å2": 20.3, "exfoliation_energy_meV_per_atom": 83, "layer_band_gap_eV": 1.44, "layer_gap_is_direct": null, "layer_least_direct_gap_eV": 1.52, "layer_least_direct_gap_at": "k = (0, 0.5)", "layer_band_gap_hse06_eV": 1.74, "layer_band_gap_with_spin_orbit_eV": 1.31, "layer_ionisation_energy_eV": 5.17, "layer_electron_affinity_eV": 3.73, "layer_magnetic_order": "none", "layer_thickness_between_outermost_nuclei_Å": 5.18, "layer_strain_when_freed_percent": {"least": -2.0, "greatest": -1.9}, "layer_spacing_in_the_crystal_Å": 6.9, "shortest_contact_between_layers_Å": 3.58}, "ground_state": {"method": "r²SCAN+rVV10", "program": "dft", "energy_above_hull_meV_per_atom": 53, "magnetic_order": "none"}, "notes_on_the_results": {"notes": ["The layer's gap comes out indirect, with its valence top at k = (0, 0.5) and its conduction bottom at Γ, but by under 0.1 eV, too little for the method to settle.", "In HSE06, by the DFT code, at the same positions and without spin–orbit coupling, the layer's gap is 1.74 eV, indirect by 0.10 eV. The crystal's gap in HSE06 is 0.41 eV.", "In the DFT code's r²SCAN+rVV10, the layer's gap is 1.31 eV with spin–orbit coupling and 1.44 eV without.", "The shortest contact between the crystal's layers is Sb–Sb, which may be partly a chemical bond, unlike those in the van der Waals crystals of our tests.", "The remaining notes are on the crystal's structure and ground state.", "Learned potentials relaxed some other structures of this formula and put them higher, and DFT didn't calculate them, so one may still be lower.", "In r²SCAN+rVV10, a gap as narrow as this crystal's is often half the real one, or less."]}, "run_times": {"this_property": ["r²SCAN+rVV10 single point, 14 runs (12 atoms, 144 k-points): 7 to 14 s each on 16 vCPUs (AMD EPYC), summing to 2.8 min.", "r²SCAN+rVV10 single point, 3 runs (12 atoms, cell with vacuum): from 13 s (12 k-points) to 25 s (24 k-points) on 4 vCPUs (AMD EPYC), summing to 55 s.", "r²SCAN+rVV10 relaxation in a fixed cell, 4 runs (12 atoms, 24 k-points, cell with vacuum): from 13 s to 15 s (both of those: 4 steps) on 16 vCPUs (AMD EPYC), summing to 55 s.", "r²SCAN+rVV10 single point with band energies, 4 runs (12 atoms, 12 k-points): from 15 s (bands at 36 k-points, cell with vacuum) to 17 s (bands at 33 k-points, cell with vacuum) on 16 vCPUs (AMD EPYC), summing to 62 s.", "HSE06 single point with band energies (12 atoms, 12 k-points, bands at 2 k-points): 33 s on 32 vCPUs (AMD EPYC).", "HSE06 single point with band energies (12 atoms, 60 k-points, bands at 8 k-points): 38 s on 16 vCPUs (AMD EPYC).", "HSE06 single point with band energies, 2 runs (12 atoms, 60 k-points): 63 s (bands at 16 k-points) and 70 s (bands at 17 k-points) on 16 vCPUs (AMD EPYC).", "r²SCAN+rVV10+SOC single point with band energies, 2 runs (12 atoms, 12 k-points, cell with vacuum): 21 s (with a search for the band edges over many further k-points) and 24 s (bands at 9 k-points) on 16 vCPUs (AMD EPYC).", "Together these used 2.6 vCPU-hours."]}}